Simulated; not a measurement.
{"formula": "Sc4HfP5", "space_group": "Immm", "property": "optical response and colour of a metal", "method": {"name": "r²SCAN", "program": "dft", "known_error": "In our tests on 21 metals, its reflectance near 633 nm missed the measured one by 4 percentage points in the median, but by 19 to 28 in copper, TiN and AuAl₂, and in an earlier test by 38 in VN."}, "notes": ["The spectrum is that of independent particles, without local fields or spin–orbit coupling. The free electrons' damping isn't calculated, but taken as 0.1 eV. The transitions between bands are smeared by 0.1 eV, and their lifetimes, which would smooth peaks and dips, are left out.", "A reflectance is a flat surface's at normal incidence, and the colour is that of its mirror reflection in daylight. They and ε are means over polarisations. The film is free-standing and has that mean ε, and the sunlight is AM1.5G. The sphere is far smaller than the wavelength, and a value for a range is a mean over photon energy.", "The lowest plasmon is taken as the first energy at which ε₁ rises through zero with an ε₂ under 2, or under 5 if that zero is sharp. The strongest peak of energy loss can lie far higher. Over 8 eV ε₁ often grazes zero, so the plasmon can be many eV wide, and another zero could have counted. Its energy hasn't been tested against measurement."], "structure": {"cell": {"a": 3.74, "b": 5.288, "c": 18.73}, "sites": [["Sc", "4i", 0, 0, 0.2001], ["Sc", "4i", 0, 0, 0.3991], ["Hf", "2a", 0, 0, 0], ["P", "2d", 0.5, 0, 0.5], ["P", "4j", 0.5, 0, 0.0986], ["P", "4j", 0.5, 0, 0.3]], "relaxed_in": "r²SCAN", "starting_structure": "a calculated one from the Alexandria database"}, "values": {"unscreened_plasma_energy_of_free_electrons_eV": 3.66, "least_unscreened_plasma_energy_over_polarisations_eV": 3.1, "polarisation_of_plasmon_and_onset": "along b", "lowest_plasmon_eV": 18.2, "interband_onset_eV": null, "reflectance_percent": {"450 nm": 40, "550 nm": 41, "633 nm": 38, "650 nm": 38}, "permittivity_at_633_nm": {"ε1": 9.7, "ε2": 11}, "interband_ε2": {"0.5 eV": 16, "0.75 eV": 6.2, "1 eV": 7.3, "1.25 eV": 8.7, "1.5 eV": 9.2, "2 eV": 11, "3 eV": 12, "5 eV": 9.6}, "colour_CIELAB": {"L*": 70, "a*": -2, "b*": 0, "C*": 2}, "sunlight_absorbed_by_an_opaque_piece_percent": 58, "daylight_through_a_10_nm_film_percent": 33, "width_of_hyperbolic_range_eV": 0.0, "absorption_of_a_small_sphere_in_water_um2_per_um3": {"400 to 700 nm": 12, "700 to 1350 nm": 7.7}, "mean_interband_ε2_from_800_to_2500_nm": 8.2}, "ground_state": {"method": "r²SCAN", "program": "dft", "energy_above_hull_meV_per_atom": 5, "magnetic_order": "none"}, "notes_on_the_results": {"notes": ["The free electrons' plasma energy is 3.66 eV (3.9 along a, 3.9 along b and 3.1 along c). The plasmon is given for light polarised along b, where the crystal conducts best. That polarisation's ε₁ first rises through zero at 0.90 eV, but with an ε₂ of 7.8 that is too damped to count as a plasmon. The lowest zero that is sharp, or has little loss, is the plasmon at 18.20 eV.", "Up to 8 eV, the mean ε₂ of the transitions between bands has a local peak of 13 at 2.4 eV. For light polarised along b, the ε₂ of the transitions between bands is already over 1 at 0.3 eV, the lowest energy that is looked at, so no onset is given. A clear window, in which it stays under 1 just above the plasmon, is looked for only where the plasmon lies under 5 eV.", "Between 0.5 and 5 eV, a small sphere of it in water absorbs with its most prominent peak at 0.89 eV, where its cross-section for each volume is 11 μm² per μm³ and ε is −4.2 + 7.8i for the polarisation that absorbs most. By 5 eV that cross-section has risen further, to 45. The sphere's plasmon needs ε₁ near −3.5 and a small ε₂.", "From 7.48 eV to 7.65 eV, ε₁ is negative for one polarisation and positive for another, and that is the widest of several such stretches. But to count as hyperbolic it has to be larger in size than ε₂ in both, and no such range is 0.05 eV wide. Within that stretch it comes nearest at 7.56 eV, where ε is 0.18 + 5.8i along a, −0.40 + 6.2i along b and −0.16 + 5.7i along c."]}, "run_times": {"this_property": ["r²SCAN single point with independent-particle optics (10 atoms, 336 k-points, 84-point k-mesh for the optics, 129 bands, k·p interpolation between the k-points): 1.9 min on 4 vCPUs (AMD EPYC)."]}}